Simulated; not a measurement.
{"formula": "CuCmOS", "space_group": "P4/nmm", "property": "relaxed structure and formation energy", "method": {"name": "r²SCAN", "program": "dft", "known_error": "On compounds of Pa to Cm in our tests, with or without rVV10, it missed over 50 measured formation enthalpies by 0.07 to 0.08 eV per atom and 147 volumes by 2.2% on average."}, "notes": ["DFT took every step of the relaxation. No distortion of lower symmetry was looked for, except any that an order of spins or orbitals brings, so the crystal may be unstable against one.", "The values with spin–orbit coupling rest on a further run, with no atom moved and the spins started along c. All the others leave it out. With Pa to Cm we haven't tested the coupling's effect on the formation energy against measurement, and it can differ much between functionals and between programs.", "The hull is built from a list of measured and predicted phases of these elements, in the same method. Most of those were relaxed by a learned potential and then loosely by DFT, which in a few left the potential's cell as it was.", "In our tests the cohesive energies of 22 transition metals missed by 0.4 eV per atom on average, and a compound carries its elements' errors in proportion.", "In our tests the cohesive energies of Th to Cm missed by up to 1 eV per atom.", "The density takes Cm's mass number as 247.", "Our list of phases has no other structure of this formula, so none was compared.", "Nearly all the compounds of Cm from which the hull is built are copies of like elements' compounds, so a missing competing phase is likelier than usual.", "Curium has no stable isotope, so this crystal is radioactive.", "Its gap is called direct or indirect in the zone of the magnetic cell, which is twice as large as the crystal's primitive cell and folds its bands.", "The gap in r²SCAN is typically 20 to 30% too narrow, by our tests.", "r²SCAN can choose the wrong magnetic order, or give one to a crystal that really has none."], "structure": {"origin_choice": 2, "cell": {"a": 3.877, "c": 8.43}, "sites": [["Cu", "2a", 0.75, 0.25, 0], ["Cm", "2c", 0.25, 0.25, 0.3528], ["O", "2b", 0.75, 0.25, 0.5], ["S", "2c", 0.25, 0.25, 0.8329]], "relaxed_in": "r²SCAN", "before_relaxation": {"source": "a guess, made by putting other elements into another crystal's structure, with its cell estimated from like compounds, by learned potentials and a fit to DFT's volumes", "space_group": "P4/nmm", "origin_choice": 2, "cell": {"a": 3.905, "c": 8.372}, "sites": [["Cu", "2a", 0.75, 0.25, 0], ["Cm", "2c", 0.25, 0.25, 0.3572], ["O", "2b", 0.75, 0.25, 0.5], ["S", "2c", 0.25, 0.25, 0.8303]]}}, "values": {"formation_energy_eV_per_atom": -2.12, "energy_above_hull_meV_per_atom": 4, "cohesive_energy_eV_per_atom": 5.49, "band_gap_eV": 1.81, "gap_is_direct": true, "least_direct_gap_eV": 1.81, "density_g_per_cm3": 9.4, "volume_Å3_per_atom": 15.84, "magnetic_order": "antiferromagnetic", "kind_of_order_is_decided_in_this_method": true, "net_moment_μB_per_formula_unit": 0.0, "formation_energy_with_spin_orbit_eV_per_atom": -2.103, "band_gap_with_spin_orbit_eV": 1.78, "dimensions_of_bonding": 3, "is_polar": false, "nearest_neighbours_Å": {"Cm–O": 2.3, "Cu–S": 2.4}, "neighbours": {"Cu": "4 S at 2.40 Å and 4 Cu at 2.74 Å [CuS₄ tetrahedron]", "Cm": "4 O at 2.30 Å and 4 S at 3.16 Å", "O": "4 Cm at 2.30 Å", "S": "4 Cu at 2.40 Å and 4 Cm at 3.16 Å"}, "shortest_distances_of_other_pairs_Å": {"Cu–Cm": 3.55, "Cm–Cm": 3.7}, "lowest_mixture_of_other_formulas": [{"formula": "Cm2O2S", "space_group": "P-3m1", "share_of_atoms": 0.625, "formation_energy_eV_per_atom": -3.264, "structure_is_by_analogy": true}, {"formula": "Cu3S2", "space_group": "P-42_1m", "share_of_atoms": 0.312, "formation_energy_eV_per_atom": -0.267, "structure_is_by_analogy": true}, {"formula": "Cu", "share_of_atoms": 0.062}], "energy_above_that_mixture_meV_per_atom": 4}, "notes_on_the_results": {"notes": ["Through its 4 S, Cu shares edges with 4 Cu and 4 Cm, and corners with 4 Cu (Cu–S–Cu 108°) and 8 Cm. Through its 4 O and 4 S, Cm shares faces with 4 Cm, edges with 4 Cu and 4 Cm, and corners with 8 Cu and 4 Cm.", "The formation energy is relative to fcc Cu, antiferromagnetic distorted double hcp Cm, O₂ molecules and orthorhombic S₈.", "The relaxed crystal is itself among the listed phases, one built by analogy with a form of LaCuOS."]}, "run_times": {"relaxation_and_ground_state": ["r²SCAN single point, 9 runs (spin-polarised): from 21 s (8 atoms, 72 k-points, light settings) to 44 s (8 atoms, 294 k-points) on 4 vCPUs (Intel Xeon), summing to 3.9 min.", "r²SCAN single point (16 atoms, 150 k-points, spin-polarised): 18 s on 16 vCPUs (Intel Xeon).", "r²SCAN relaxation (8 atoms, 64 k-points, spin-polarised, 7 steps): 73 s on 4 vCPUs (Intel Xeon).", "r²SCAN single point with band energies, 2 runs (16 atoms, 150 k-points, spin-polarised): 18 s (bands at 4 k-points) and 33 s (bands at 70 k-points) on 16 vCPUs (Intel Xeon).", "r²SCAN single point with band energies (16 atoms, 36 k-points, bands at 11 k-points, spin-polarised): 33 s on 4 vCPUs (Intel Xeon).", "r²SCAN+SOC single point with band energies (16 atoms, 36 k-points, bands at 11 k-points): 2.1 min on 16 vCPUs (Intel Xeon).", "Together these used 75 vCPU-minutes."]}}